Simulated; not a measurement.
{"formula": "GdTiGe", "space_group": "I4/mmm", "property": "magnetic ground state among collinear orders", "method": {"name": "r²SCAN", "program": "dft", "known_error": "On compounds whose moments are Gd's in our tests, it told rightly whether a magnet has a net moment or is an antiferromagnet in 74 of 88, and gave a net moment to 14 of the 68 antiferromagnets. Its competing phases and elements may have used one too. Put on one zero, their energies agreed within 0.13 meV per atom in nine of ten, but about one magnetic run in fifty ended in another state."}, "notes": ["The moments are spins alone, and a site's is that within a sphere whose radius is about 0.4 of its atom's shortest bond.", "The polarisation is averaged over about 0.1 eV.", "r²SCAN can give a metal moments that are too large, or that the real one lacks, and can choose the wrong order."], "caution": "Some of these results are doubtful; see the notes after them.", "structure": {"cell": {"a": 4.073, "c": 15.552}, "sites": [["Gd", "4e", 0, 0, 0.1753], ["Ti", "4c", 0, 0.5, 0], ["Ge", "4e", 0, 0, 0.38]], "relaxed_in": "r²SCAN", "starting_structure": "a measured one from the Crystallography Open Database"}, "values": {"magnetic_order": "ferromagnetic", "kind_of_order_is_decided_in_this_method": true, "net_moment_μB_per_formula_unit": 9.02, "magnetisation_T": 1.63, "site_moments_μB": {"Gd": 7.31, "Ti": 0.97, "Ge": -0.13}, "spin_polarisation_at_fermi_level_percent": 38, "list_of_orders": [{"order": "parallel spins", "energy_meV_per_magnetic_atom": 0}, {"order": "Gd opposed to Ti (spins opposed in none of the Ti–Ti pairs at 2.88 Å, none of the Gd–Gd pairs at 3.70 Å, none at 5.45 Å and all of the Gd–Ti pairs at 3.40 Å) (0.8 μB on Ti)", "energy_meV_per_magnetic_atom": 55}, {"order": "spins opposed in none of the Ti–Ti pairs at 2.88 Å, half of the Gd–Gd pairs at 3.70 Å, all at 5.45 Å and half of the Gd–Ti pairs at 3.40 Å", "energy_meV_per_magnetic_atom": 102}]}, "measured": ["The measured magnetic order of its Gd atoms is ferromagnetic, by magnetic susceptibility (Skorek et al., Journal of Physics: Condensed Matter, 2001).", "A real order can be non-collinear, or repeat over a longer distance than any of the few arrangements that are calculated.", "Measured: saturation moment per atom 2.333 μB (polycrystal, 10 K, saturation magnetisation)."], "ground_state": {"method": "r²SCAN", "program": "dft", "energy_above_hull_meV_per_atom": 0}, "notes_on_the_results": {"notes": ["By their coarse meshes of k-points, the list's energies can be several meV off.", "This is the lowest state found from 12 collinear starts. The list's distances and energies, per Gd or Ti atom, are from rougher runs with fewer k-points, on the structure relaxed from parallel spins. With the two compared states relaxed and with the full k-points, the best other state lies 51 meV per Gd or Ti atom higher. The list leaves out further states, from +120 up."]}}